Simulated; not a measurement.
{"formula": "Hf3Ir2AuAl3", "space_group": "P-62m", "property": "orbital make-up of the electronic states", "method": {"name": "r²SCAN, with Löwdin's projections of the states", "program": "our DFT code", "known_error": "In our tests on 61 crystals, our DFT code and VASP agreed within 0.05 eV on a centre and 1 point on a share nine times in ten, but another choice of orbitals often changes a share by 10 to 60% of itself, and typically moves a centre by 0.1 eV, or by 0.3 for an early metal's d and 0.7 for a metal's p."}, "notes": ["Our DFT code projects the states on free atoms' orbitals, made orthogonal by Löwdin's method, and our own script averages over energy, so counts and shares are approximate.", "A shell's centre is the mean energy of the middle 80% of its filled states, over all its element's atoms, and its marks are the means around their 10% and 90% points. Its count includes its share of the bonds, so a formally empty shell has one too.", "Energies are from the Fermi level, and states are counted down to −12 eV, or −17 for Hf 5d and Al 3p. A shell may have gaps between its marks, so its centre is a mean and needn't be a level. Weight in a distant band can pull a mark far out, and the centre too.", "Densities of states are of both spins, and are converged to about 5%, except beside narrow peaks and in dips. Those at the Fermi level are averaged over about 0.1 eV, so beside a steep edge they take in its tail.", "The rest of the states lies in shells that aren't named, such as most elements' outer s, or in no orbital, as between the atoms. Most metals' empty p shells aren't projected on, so their neighbours' counts and shares take in part of that weight.", "These states are calculated without spin–orbit coupling, which would split Au 5d, Hf 5d and Ir 5d."], "values": {"filled_shells": {"Hf 5d": {"electrons_per_atom": 3.0, "centre_eV": -3.08, "lower_mark_eV": -6.2, "upper_mark_eV": -0.7}, "Ir 5d": {"electrons_per_atom": 8.0, "centre_eV": -3.42, "lower_mark_eV": -4.9, "upper_mark_eV": -1.6}, "Au 5d": {"electrons_per_atom": 9.5, "centre_eV": -6.47, "lower_mark_eV": -7.6, "upper_mark_eV": -4.7}, "Al 3p": {"electrons_per_atom": 2.4, "centre_eV": -3.64, "lower_mark_eV": -7.5, "upper_mark_eV": -0.8}}, "states_at_the_fermi_level_per_eV_per_atom": 0.17, "mean_states_per_eV_per_atom_in_ranges_from_the_fermi_level": {"−1.5 to 0 eV": 0.5, "−0.3 to 0 eV": 0.31, "0 to 0.3 eV": 0.19, "0 to 1.5 eV": 0.51}, "shares_at_the_fermi_level_percent": {"Hf 5d": 33, "Ir 5d": 33, "Al 3p": 17, "Au 5d": 2, "the rest": 16}, "states_at_the_fermi_level_per_eV_per_atom_of_its_element": {"Hf 5d": 0.17, "Ir 5d": 0.25, "Au 5d": 0.026, "Al 3p": 0.088}}, "structure": {"cell": {"a": 7.272, "c": 3.409}, "sites": [["Hf", "3f", 0.3996, 0, 0], ["Ir", "2d", "1/3", "2/3", 0.5], ["Au", "1a", 0, 0, 0], ["Al", "3g", 0.7266, 0, 0.5]], "relaxed_in": "r²SCAN", "starting_structure": "a calculated one from the Open Quantum Materials Database"}, "ground_state": {"method": "r²SCAN", "program": "our DFT code", "energy_above_hull_meV_per_atom": 38, "magnetic_order": "none"}, "notes_on_the_results": {"notes": ["Within 1.5 eV of the Fermi level the density of states, per eV and atom and averaged over about 0.1 eV, is highest (0.87) at the upper end of that range. Within 1.5 eV of the Fermi level it is lowest (0.17) at the Fermi level."]}, "run_times": {"this_property": ["Our DFT code, r²SCAN single point with density of states (9 atoms, 360 k-points, 2,299-point k-mesh for the density of states): 31 s on 16 vCPUs (AMD EPYC)."]}}